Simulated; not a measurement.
{"material": "amorphous Si₁₀As₅Te₅₀S₃₅", "nominal_atomic_percent": {"As": 5.0, "S": 35.0, "Si": 10.0, "Te": 50.0}, "how_its_cells_were_made": "A learned potential (a NEP) cooled 6 melts of about 100 atoms (starting temperature 1200 K) at 0.7 K/ps, under 0.3 GPa, and another, PET-MAD, annealed them. VASP, in r²SCAN+rVV10 without spin, then relaxed each glass's atoms and volume at 0 K. The melts were cooled under a load, which was chosen to bring six trial glasses near their measured densities. So fast a quench leaves more disorder than a real glass has, and the composition may really crystallise or unmix.", "caution": "Some of these results are doubtful; see the notes after them.", "cell": "Number 3 of 6. One cell's values scatter about the glass's.", "atoms_in_the_cell": {"As": 4, "S": 35, "Si": 10, "Te": 50}, "structure": {"method": "A learned potential's quench, last relaxed in r²SCAN+rVV10 by our DFT code.", "cubic_cell_side_angstrom": 14.678, "positions_angstrom": {"As": [[5.46, 9.4, 11.63], [2.32, 4.79, 0.64], [13.96, 8.14, 0.57], [3.5, 3.48, 6.61]], "S": [[7.31, 1.4, 2.37], [10.99, 1.04, 10.13], [6.61, 10.4, 13.35], [14.52, 8.84, 10.4], [3.78, 3.82, 2.1], [13.13, 6.91, 4.87], [1.29, 12.12, 10.16], [12.25, 3.3, 7.84], [0.22, 6.82, 13.52], [10.34, 4.19, 10.77], [3.23, 9.33, 9.32], [13.31, 9.63, 13.63], [6.27, 1.19, 11.3], [8.71, 3.01, 8.1], [1.1, 5.61, 2.41], [12.38, 14.13, 12.7], [5.13, 4.16, 9.77], [1.07, 9.19, 1.47], [13.56, 5.05, 10.76], [2.09, 9.64, 12.58], [5.32, 3.17, 5.31], [1.65, 3.05, 9.72], [3.63, 5.72, 6.7], [3.76, 3.29, 12.59], [2.32, 6.07, 10.68], [6.17, 7.28, 12.16], [11.32, 6.61, 8.44], [3.85, 6.22, 4.67], [6.97, 9.48, 9.9], [9.66, 7.52, 11.44], [1.79, 3.44, 5.08], [7.26, 4.25, 12.57], [0.04, 5.64, 7.82], [3.54, 6.55, 14.52], [7.89, 6.23, 9.05]], "Si": [[3.22, 4.12, 10.72], [7.65, 7.61, 10.66], [1.62, 10.08, 10.53], [2.62, 4.76, 3.63], [10.55, 2.86, 9.09], [0.75, 4.99, 9.74], [9.84, 6.06, 9.89], [0.16, 8.68, 12.51], [12.85, 5.14, 8.75], [5.73, 3.21, 11.65]], "Te": [[0.13, 9.02, 3.9], [13.18, 12.34, 1.78], [13.18, 8.7, 6.38], [10.32, 3.95, 3.31], [1.84, 14.63, 6.96], [12.15, 13.53, 4.2], [11.89, 1.05, 0.38], [5.6, 1.04, 8.83], [11.94, 9.86, 2.51], [1.09, 11.79, 4.19], [12.99, 2.77, 2.68], [9.24, 0.96, 13.5], [7.65, 5.38, 3.79], [10.23, 10.74, 8.39], [11.47, 5.96, 1.78], [12.48, 11.99, 9.4], [9.23, 1.74, 5.99], [9.46, 0.43, 3.09], [0.12, 13.36, 13.33], [5.8, 0.77, 5.68], [4.72, 10.97, 2.39], [6.44, 12.77, 12.81], [7.48, 2.67, 0.09], [3.95, 10.79, 5.1], [3.87, 12.67, 11.39], [4.94, 7.55, 1.49], [9.37, 12.48, 0.2], [12.55, 14.62, 8.58], [3.34, 14.47, 4.71], [5.97, 8.94, 5.81], [12.98, 3.14, 13.54], [9.63, 9.75, 0.79], [8.59, 12.4, 3.51], [10.82, 12.28, 12.49], [7.3, 12.55, 6.08], [7.39, 9.33, 3.45], [9.55, 13.85, 7.07], [0.11, 0.29, 0.93], [7.14, 5.82, 1.13], [13.88, 0.91, 4.59], [5.89, 13.57, 2.13], [9.26, 7.58, 4.65], [8.18, 12.94, 10.6], [11.0, 4.97, 13.95], [2.18, 9.0, 7.17], [3.63, 0.08, 0.78], [1.01, 11.86, 6.97], [10.95, 10.3, 5.67], [5.85, 12.96, 8.88], [2.99, 12.45, 14.14]]}}, "density": {"method": "The volume that VASP's r²SCAN+rVV10 gave after the learned potential's quench.", "known_error": "It was about 4% under the measured density in 32 chalcogenide glasses and films.", "g_per_cm3": 4.24}, "thermal_conductivity": {"method": "Calculated by the harmonic theory of Allen and Feldman, in r²SCAN+rVV10 without spin, by our plane-wave PAW DFT code. That relaxed the cell's atoms again at its volume, to 0.003 eV/Å, and found its force constants by perturbation theory, at 300 eV and Γ. They were interpolated to 4×4×4 wavevectors, with the long-ranged forces of the Born charges. A mode's diffusivity sums its couplings to the others by the heat flux, and we gave that sum's delta function a Gaussian's standard deviation of 0.42 meV, which is four spacings of the lower half of the modes. The modes have Bose–Einstein statistics, and the structure is frozen at every temperature. Anharmonicity, the long free paths of sound waves, any electrons' heat and a film's interfaces are left out.", "known_error": "It usually reads low, and it failed its check on changes. For about 35 chalcogenide glasses and films at room temperature, it gave a median of about 0.75 of the measured value, and 0.6 to 1.15 for eight in ten. Most bulk selenides read about 0.7, as did Ge₂Sb₂Te₅, the best-measured film, while one laboratory's films and two Te-rich glasses mostly read high. It followed the changes among bulk Ge–Ga–Se glasses, but among like tellurides it did worse than assuming none. Other temperatures are unchecked, and many such glasses soften or crystallise below 600 K.", "at_300_k_w_per_m_k": 0.135, "along_x_y_and_z_at_300_k_w_per_m_k": [0.16, 0.119, 0.127], "by_temperature_w_per_m_k": {"100 K": 0.123, "150 K": 0.13, "200 K": 0.133, "250 K": 0.135, "300 K": 0.135, "400 K": 0.137, "500 K": 0.137, "600 K": 0.137}}, "dielectric_response": {"method": "Perturbation theory in r²SCAN+rVV10 by our DFT code, on one shifted k-point, with the ions' part from the harmonic modes at Γ. One soft mode can dominate that part in a cell.", "known_error": "These weren't checked against measurements, and defect levels in a quenched cell's gap can inflate them. In 99 chalcogenide cells the electronic constant was a median 6% above that of a method in VASP, and the static one 9%. In this cell, the program warned that the k-points may be too few for this response.", "electronic_dielectric_constant": 11.1, "static_dielectric_constant": 25.1, "mean_born_charges_e": {"As": 1.99, "S": -1.63, "Si": 2.77, "Te": 0.42}}, "notes_on_the_results": {"caution": ["Some or all of this glass's cells have partly unmixed, into domains about as wide as a cell. So the values can depend on the cell's size, and needn't be a uniform glass's. "]}, "run_times": ["r²SCAN+rVV10 relaxation, perturbation theory with a field and Allen–Feldman sums in our DFT code (99 atoms): 1,105 s on 16 vCPUs (AMD EPYC)."]}